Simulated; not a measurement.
{"formula": "EuAl", "space_group": "Pmmn", "property": "Mössbauer parameters", "of": {"nucleus": "151Eu"}, "method": {"name": "r²SCAN", "program": "dft", "known_error": "In our tests its isomer shifts missed 26 measured ones by 1.3 mm/s on average, of a range of 14."}, "notes": ["The parameters are for atoms at rest. Velocities are for the γ ray of 21.54 keV. The coupling is eQVzz, for the ground level's tabulated quadrupole moment Q of +903 mb (Stone, IAEA, INDC(NDS)-0833, 2021). A site's number counts its element's sites in the structure's order.", "The isomer shift is against EuF₃, from the density at the nucleus by a straight line that is fitted to the measured shifts of 26 sites. It spreads the shifts of Eu(II) about half as widely again as they are measured. For Eu(III) it has held only in oxides and a fluoride. Beside Cl and Br, r²SCAN left that ion partly divalent, and its shift 4 mm/s too low. We haven't compared this nucleus's calculated couplings with measured ones.", "Spin–orbit coupling is left out, which can move the gradients at and beside Eu. In our tests it moved some heavy elements' by next to nothing, and Bi's in Bi₂Se₃ by over half.", "The gradients are those of the magnetic state, whose order, uneven filling of the orbitals or slight distortion can give a site a gradient or an asymmetry that the structure's symmetry forbids.", "In a metal, Eu that is really trivalent or of intermediate valence can come out too nearly divalent, with a shift that is several mm/s too low.", "Where the asymmetry is near 1, the signs and Vzz's axis say little.", "The remaining notes are on the crystal's structure and ground state.", "r²SCAN puts Eu's filled 4f levels too high, which narrows the gap of a compound of divalent Eu or closes it, and its volume can be 5% too small.", "r²SCAN can choose the wrong magnetic order in a metal."], "caution": "The crystal's structure or ground state is in some doubt; see the notes after the results.", "structure": {"origin_choice": 2, "cell": {"a": 5.748, "b": 9.429, "c": 9.945}, "sites": [["Eu", "2a", 0.25, 0.25, 0.0089], ["Eu", "4e", 0.25, 0.0703, 0.4144], ["Eu", "4e", 0.25, 0.5513, 0.8086], ["Al", "2b", 0.25, 0.75, 0.5417], ["Al", "4e", 0.25, 0.6069, 0.1275], ["Al", "4f", 0.008, 0.25, 0.6857]], "relaxed_in": "r²SCAN", "starting_structure": "a calculated one from the Materials Project"}, "values": {"sites": {"Eu1": {"isomer_shift_mm_per_s": -8.3, "quadrupole_coupling_mm_per_s": -8.04, "Vzz_1e21_V_per_m2": -6.4, "asymmetry": 0.47, "Vzz_axis": "along a"}, "Eu2": {"isomer_shift_mm_per_s": -6.9, "quadrupole_coupling_mm_per_s": -7.5, "Vzz_1e21_V_per_m2": -5.97, "asymmetry": 0.89, "Vzz_axis": "towards a neighbouring Al"}, "Eu3": {"isomer_shift_mm_per_s": -6.6, "quadrupole_coupling_mm_per_s": 6.81, "Vzz_1e21_V_per_m2": 5.42, "asymmetry": 0.87, "Vzz_axis": "at 81° to its shortest bond (to Al)"}}, "mean_isomer_shift_mm_per_s": -7.1}, "ground_state": {"method": "r²SCAN", "program": "dft", "energy_above_hull_meV_per_atom": 0, "magnetic_order": "ferromagnetic"}, "notes_on_the_results": {"notes": ["No hyperfine field is given, since in our tests at Eu and Gd its contact part was 3 to 8 times the whole measured field.", "The remaining notes are on the crystal's structure and ground state.", "Learned potentials relaxed some other structures of this formula and put them higher, and DFT didn't calculate them, so one may still be lower."]}, "run_times": {"this_property": ["r²SCAN single point with electric field gradients, 2 runs (20 atoms, spin-polarised): 2.0 min (168 k-points) and 2.8 min (360 k-points) on 16 vCPUs (AMD EPYC)."]}}